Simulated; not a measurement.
{"film": "amorphous In–Ga oxide (In:Ga = 3:1)", "defect": "one H in an oxygen vacancy", "method": "Plane-wave PAW DFT in VASP 6.6.1, with the potentials In_d, Ga_d_GW, Zn, O and H, at 450 eV, in a periodic amorphous cell of about 72 metal atoms, made self-consistent at the one k-point (¼, ¼, ¼). Each run begins with a rough one in PBEsol, which in a charged cell gives a BRMIX warning, as it starts from neutral atoms. Every run is a single point at a structure that r²SCAN relaxed in our DFT code, in a cell that a learned potential had quenched. A defect's structure is a minimum from a search about one site. It needn't be the lowest there, nor its charge the stable one. The cell has one defect for about 100 O, and a uniform background cancels any charge. Its O are matched to the perfect film's by the least movement, which also names any vacant site, and a distance from the defect is from the nearest of that site and its H. r²SCAN and LAK are meta-GGAs, and HSE06 is a screened hybrid. A shift is a core electron's binding energy, as XPS sees it, less its element's mean in the perfect cell. An initial-state shift has no hole, and is that of the depth of r²SCAN's 1s level, for the metals too. A shift with the hole comes from the cost in total energy of taking an electron from one atom's O 1s, In 3d, Ga 2p or Zn 2p shell and out of the cell, while the valence electrons relax, without spin, and the atoms and the other core electrons are held. That cost less the 1s level's depth is set against its mean over eight O, or two atoms of that metal, drawn at random from the perfect cell, and the difference is added to the initial-state shift. A defect's cell is aligned with the perfect one on the levels of the half of the atoms that lie furthest from the defect. The atoms described are any hydroxyl's O, the nearest metal to any H on metal and, where electrons are trapped, the nearby metal or pair of metals whose spheres gain most s electrons in r²SCAN. Beside an H, those must also match the metals that hold the electrons in our DFT code. If that leaves no O or no metal, the most changed one is added, which is that within 4 Å whose 1s level the defect moves most, up or down. In, Ga and Zn count as bonded to O within 2.65, 2.35 and 2.5 Å, and to H within 2.45, 2.2 and 2.25, and H to O within 1.3.", "film's_making": "The film is modelled by 8 cubic, periodic and stoichiometric cells of 180 atoms, with no surface and no hydrogen of their own. A learned potential cooled each from a melt, at 10 K/ps from 1,900 to 700 K, at no pressure. r²SCAN relaxed the cells to zero pressure, though a cube keeps a shear stress of about 1 GPa, and aged them: it put a vacancy (neutral, and +2) or a proton at each O, or a hydride beside each metal atom, relaxed, undid that and relaxed again, and kept any form that was over 0.04 eV lower with no O–O or metal–metal bond. A wider search can still find lower ones. A sputtered or ALD film isn't made so, and its structure may differ.", "known_errors": "An initial-state shift can have the wrong sign beside a defect: in our first 450 or so defects, r²SCAN's hole added 0.4 to 1.0 eV at a hydroxyl, and took 0.3 to 1.0 eV from a metal with trapped electrons, 0.2 ± 0.1 from a hydride's metal and 0.1 ± 0.2 from an O beside a vacancy. Beside a charged defect that was alone, with no free carriers, the shifts would be roughly 0.2 eV higher for each positive charge and lower for each negative one, which can be 100% of them, and that isn't added. The few drawn atoms leave the zero of the shifts with a hole unsure by about 0.04 eV, or 8% of a shift of 0.5 eV. In five defects' cells, a cutoff of 600 eV or four k-points moved r²SCAN's shifts by at most 0.01 eV, or 2% of their mean size. Between gases, such shifts were within about 5% of those of PySCF with all electrons, though each metal had only two or three gases. No larger cell was tried, and no second code has repeated a film.", "lab_check": "Against hydroxyls' measured O 1s shifts in eight crystalline hydroxides and oxyhydroxides, r²SCAN's were 14% (0.16 eV) off on average, mostly too small, which passes our bar of 25%. LAK's and HSE06's were 12% off. In amorphous InGaZnO₄, ZnGa₂O₄ and ZnAl₂O₄, seven separations of O 1s from a metal's line, less the same in that metal's own oxide, were 92% (0.23 eV) off in r²SCAN, which misses that bar, though the sources themselves scatter by 0.1 to 0.3 eV. The shifts of metal–metal bonds in GaSe and InSe had the right sign and were 33% too small, but are too few for a test. No shift at a vacancy or a hydride was checked.", "series": "XPS shifts: single H atoms in oxygen vacancies in amorphous In–Ga oxide (In:Ga = 3:1)", "cell": {"name": "cell 6, site 169", "atoms_with_no_defect": "In54 Ga18 O108", "side_Å": 13.28, "film's_density_g/cm³": 6.51}, "charge": "+1", "hydrogen_is": "H on metal", "metals_about_the_vacant_site_in_the_perfect_film": "In3", "atoms_within_4_Å_of_the_defect_or_described_below,_by_their_numbers_in_this_cell,_xyz_in_Å": "the vacant site: -0.38 -0.22 -0.56; H 179: 0.00 0.00 0.00; In 15: 1.84 -0.54 -0.44; In 1: -0.50 0.94 1.69; In 7: -1.91 -2.06 -1.59; O 177: 1.53 -0.45 -2.52; O 131: 1.19 -2.47 0.42; O 134: -0.26 -0.95 2.60; In 12: -0.12 0.65 -3.24; Ga 54: -0.37 -2.39 1.46; O 126: 0.09 2.72 0.78; O 175: 2.37 1.52 -0.44; O 155: -2.57 1.03 1.08; O 141: -1.89 -2.59 0.45; O 78: -0.01 -2.93 -2.02; O 167: -1.62 -0.96 -3.40; O 137: 2.72 -0.38 1.61; Ga 65: 1.26 2.99 -0.75; O 111: -1.91 1.74 -2.90; O 161: -3.73 -0.72 -1.20; O 146: 0.67 2.50 -2.51; O 120: 1.44 1.46 2.98; Ga 56: 1.08 -3.84 -0.87; In 19: 3.17 1.73 1.54", "atoms": [{"line": "O 1s of atom 126", "is": "the most changed O within 4 Å", "neighbours_(and_how_many_O_each_metal_has)": "Ga at 1.85 Å (4 O), Ga at 1.94 Å (5 O), In at 2.09 Å (5 O)", "from_the_defect_Å": 2.83, "in_the_perfect_film": "Ga at 1.87 Å (4 O), Ga at 1.97 Å (5 O), In at 2.09 Å (5 O)", "moved_from_there_Å": 0.22, "initial-state_shift_in_r²SCAN_eV": 0.33, "of_which_the_change_from_the_perfect_film_eV": -0.28, "shift_with_the_hole_eV": {"r²SCAN": 0.55, "LAK": 0.56, "HSE06": 0.53}}, {"line": "In 3d of atom 15", "is": "the nearest metal to an H on metal", "neighbours": "O at 2.10, 2.13, 2.14, 2.22 and 2.24 Å; H at 1.97 Å; nearest metal In at 3.15 Å", "from_the_defect_Å": 1.97, "in_the_perfect_film": "O at 2.09, 2.15, 2.17, 2.19, 2.22 and 2.25 Å; nearest metal In at 3.16 Å", "moved_from_there_Å": 0.13, "initial-state_shift_in_r²SCAN_eV": -0.08, "of_which_the_change_from_the_perfect_film_eV": 0.25, "shift_with_the_hole_eV": {"r²SCAN": -0.14, "LAK": -0.16, "HSE06": -0.16}}], "other_atoms_within_4_Å": {"columns": "the atom (and its neighbours), its distance from the defect in Å, its initial-state shift in r²SCAN, and the change in that from the perfect film, in eV", "rows": ["In 1 (5 O and 1 H, was 5 O) 2.00 0.34 -0.03", "In 7 (5 O, was 6 O) 2.60 0.53 0.36", "O 177 (In3) 2.74 -0.06 0.23", "O 131 (In2Ga2) 2.77 0.59 0.06", "O 134 (In3Ga) 2.78 0.43 -0.17", "In 12 (5 O) 2.83 0.10 0.18", "Ga 54 (4 O) 2.83 0.04 -0.01", "O 175 (In3Ga) 2.85 0.04 0.01", "O 155 (In3) 2.97 -0.01 -0.14", "O 141 (In2Ga) 2.99 0.31 0.21", "O 78 (In2Ga) 3.10 0.18 0.19", "O 167 (In4) 3.18 0.30 0.23", "O 137 (In4) 3.19 -0.60 -0.06", "Ga 65 (5 O) 3.33 0.00 -0.07", "O 111 (In3) 3.42 -0.19 0.13", "O 161 (In4) 3.44 0.37 0.10", "O 146 (In3Ga) 3.51 -0.12 -0.01", "O 120 (In4, was In3Ga) 3.62 0.11 0.13", "Ga 56 (4 O) 3.91 -0.01 0.03", "In 19 (6 O) 3.92 -0.01 0.24"]}, "initial-state_shifts_in_r²SCAN_of_the_cell's_107_O": {"mean_change_from_the_perfect_film_of_the_14_within_4_Å_eV": 0.05, "greatest_eV": {"here": 0.85, "at_the_same_sites_in_the_perfect_film": 0.85}, "number_over_+0.8_eV": {"here": 1, "at_the_same_sites_in_the_perfect_film": 3}}, "rough_addition_to_the_shifts_beside_the_defect_if_it_were_alone,_with_no_background_or_free_carriers,_as_a_point_charge_in_the_film's_calculated_static_permittivity_eV": 0.17, "mean_seconds_for_one_hole_on_16_vCPUs,_with_the_last_two_starting_from_r²SCAN's_orbitals": {"the start in PBEsol": 242, "r²SCAN": 374, "LAK": 504, "HSE06": 2316}, "run_times": ["r²SCAN ground state, with core levels and field gradients, in VASP, 2 runs (180 atoms): 853 to 877 s each on 16 vCPUs (AMD EPYC).", "single points with a core hole in r²SCAN, then LAK, then HSE06, in VASP, 2 runs (180 atoms): 3,381 to 3,496 s each on 16 vCPUs (AMD EPYC).", "LAK ground state, with core levels and field gradients, in VASP (180 atoms): 1,266 s on 16 vCPUs (AMD EPYC).", "HSE06 ground state, with core levels and field gradients, in VASP (180 atoms): 2,431 s on 16 vCPUs (AMD EPYC)."]}